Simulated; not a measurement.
{"formula": "Re2Sb4O13", "space_group": "P-1", "property": "band gap under pressure", "method": {"name": "r²SCAN+rVV10, from cells of slightly less and more volume with the shape and atoms relaxed, at 0 K", "program": "dft", "known_error": "In our tests of r²SCAN on nine mostly stiff crystals without moments, the gap's dE/d ln V was on average 1.0 eV from the measured one and its dE/dP 7 meV per GPa, though a soft crystal's error per GPa can be many times that."}, "notes": ["The slopes leave out spin–orbit coupling, which can change them.", "The remaining notes are on the crystal's structure and ground state.", "The gap in r²SCAN+rVV10 is typically 20 to 30% too narrow, by our tests."], "caution": "Some of these results are doubtful; see the notes after them.", "values": {"gap_slope_with_pressure_meV_per_GPa": null, "gap_slope_with_log_volume_eV": null, "least_direct_gap_slope_with_log_volume_eV": null, "hydrostatic_bulk_modulus_GPa": null}, "structure": {"cell": {"a": 7.693, "b": 9.247, "c": 9.848, "alpha": 73.16, "beta": 69.16, "gamma": 66.43}, "sites": [["Re", "2i", 0.1587, 0.1706, 0.1332], ["Re", "2i", 0.3166, 0.0415, 0.7242], ["Sb", "2i", 0.2066, 0.7703, 0.4583], ["Sb", "2i", 0.2123, 0.3915, 0.3946], ["Sb", "2i", 0.3026, 0.6559, 0.0683], ["Sb", "2i", 0.3223, 0.4618, 0.766], ["O", "2i", 0.0507, 0.6825, 0.9131], ["O", "2i", 0.0748, 0.596, 0.5039], ["O", "2i", 0.1528, 0.2009, 0.3016], ["O", "2i", 0.1422, 0.1217, 0.8747], ["O", "2i", 0.1571, 0.5163, 0.2089], ["O", "2i", 0.1504, 0.9804, 0.1679], ["O", "2i", 0.204, 0.0704, 0.5904], ["O", "2i", 0.3489, 0.6446, 0.6077], ["O", "2i", 0.3738, 0.1883, 0.0047], ["O", "2i", 0.3813, 0.6418, 0.2984], ["O", "2i", 0.4214, 0.5061, 0.9097], ["O", "2i", 0.4295, 0.8395, 0.7756], ["O", "2i", 0.4882, 0.1418, 0.652]], "relaxed_in": "r²SCAN+rVV10", "starting_structure": "a measured one from the Crystallography Open Database"}, "ground_state": {"method": "r²SCAN+rVV10", "program": "dft", "energy_above_hull_meV_per_atom": 41, "band_gap_eV": 2.95, "band_gap_with_spin_orbit_eV": 2.92, "magnetic_order": "none"}, "notes_on_the_results": {"notes": ["Under pressure the cell has a strain that costs next to nothing, so no slope is given.", "Its elastic constants didn't settle whether the structure is mechanically stable, and these results are for it with its symmetry kept."]}, "run_times": {"this_property": ["r²SCAN+rVV10 relaxation in a fixed cell, 7 runs (38 atoms, 80 k-points): from 36 s (1 step) to 2.8 min (9 steps) on 16 vCPUs (AMD EPYC), summing to 15 min."]}}